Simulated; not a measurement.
{"formula": "(NH4)6Sb4(SO4)3F12", "space_group": "P3", "property": "relaxed structure and ground state", "method": {"name": "BLYP", "program": "dft", "in_general": "The crystal is relaxed with density functional theory in a plane-wave PAW code, using BLYP, a GGA functional, with spin. DFT starts from a learned potential's guess (PET-MAD or PET-OMat) where that lies near the starting structure, and from the starting structure too where the guess goes far. A few collinear magnetic orders are tried wherever a moment survives, and the relaxation keeps the starting symmetry unless such an order lowers it. All this is at 0 K, for perfectly ordered crystals, without zero-point energy, spin–orbit coupling, a Hubbard U or long-range dispersion forces."}, "structure": {"cell": {"a": 18.028, "c": 7.76}, "sites": [["N", "3d", 0.0423, 0.2847, 0], ["N", "3d", 0.0793, 0.4803, 0.6767], ["N", "3d", 0.1032, 0.7294, 0.473], ["N", "3d", 0.2639, 0.2108, 0.7896], ["N", "3d", 0.3921, 0.105, 0.3505], ["N", "3d", 0.4455, 0.3874, 0.1628], ["H", "3d", 0.0032, 0.5627, 0.1695], ["H", "3d", 0.0489, 0.2597, 0.1147], ["H", "3d", 0.0037, 0.7898, 0.7563], ["H", "3d", 0.0694, 0.2683, 0.9002], ["H", "3d", 0.0784, 0.4774, 0.5422], ["H", "3d", 0.0568, 0.6695, 0.5139], ["H", "3d", 0.0911, 0.5392, 0.7202], ["H", "3d", 0.0736, 0.3512, 0.0132], ["H", "3d", 0.1253, 0.4676, 0.7229], ["H", "3d", 0.0729, 0.7651, 0.4498], ["H", "3d", 0.1309, 0.726, 0.3595], ["H", "3d", 0.149, 0.758, 0.5684], ["H", "3d", 0.2562, 0.1529, 0.7496], ["H", "3d", 0.2715, 0.2163, 0.9231], ["H", "3d", 0.2831, 0.0219, 0.9746], ["H", "3d", 0.3174, 0.2596, 0.7275], ["H", "3d", 0.3369, 0.1056, 0.3159], ["H", "3d", 0.3892, 0.0484, 0.3127], ["H", "3d", 0.3864, 0.3315, 0.1672], ["H", "3d", 0.3991, 0.1104, 0.4827], ["H", "3d", 0.4449, 0.1557, 0.2954], ["H", "3d", 0.4142, -0.0195, 0.7184], ["H", "3d", 0.4833, 0.3883, 0.2654], ["H", "3d", 0.4766, 0.3917, 0.0489], ["Sb", "1a", 0, 0, -0.0234], ["Sb", "1b", "1/3", "2/3", 0.4837], ["Sb", "1c", "2/3", "1/3", 0.3613], ["Sb", "3d", 0.0275, 0.1648, 0.5159], ["Sb", "3d", 0.2042, 0.7086, 0.9553], ["Sb", "3d", 0.4958, 0.1786, 0.8697], ["S", "3d", 0.1323, 0.5106, 0.2122], ["S", "3d", 0.2008, 0.1617, 0.2497], ["S", "3d", 0.4889, 0.3389, 0.6134], ["O", "3d", 0.0067, 0.8124, 0.4207], ["O", "3d", 0.0108, 0.878, 0.1422], ["O", "3d", 0.0593, 0.4485, 0.3212], ["O", "3d", 0.1341, 0.4699, 0.0428], ["O", "3d", 0.121, 0.5874, 0.1773], ["O", "3d", 0.2155, 0.087, 0.2849], ["O", "3d", 0.2162, 0.5393, 0.3017], ["O", "3d", 0.2776, 0.2307, 0.1592], ["O", "3d", 0.4083, 0.3431, 0.5982], ["O", "3d", 0.4663, 0.2457, 0.6189], ["O", "3d", 0.5351, 0.3808, 0.7791], ["O", "3d", 0.5456, 0.3813, 0.4599], ["F", "3d", 0.0708, 0.27, 0.3744], ["F", "3d", 0.0937, 0.6338, 0.8334], ["F", "3d", 0.0987, 0.0258, 0.815], ["F", "3d", 0.1138, 0.2375, 0.7022], ["F", "3d", 0.1451, 0.7532, 0.0989], ["F", "3d", 0.2045, 0.4262, 0.7674], ["F", "3d", 0.2367, 0.649, 0.6449], ["F", "3d", 0.2468, 0.0515, 0.6363], ["F", "3d", 0.3784, 0.1485, 0.9608], ["F", "3d", 0.4323, 0.0848, 0.6976], ["F", "3d", 0.4821, 0.0848, 0.0298], ["F", "3d", 0.566, 0.2612, 0.2089]], "relaxed_in": "BLYP", "starting_structure": "one from the Crystallography Open Database (Waskowska and Lis, Acta Crystallographica C (39,1983-), 1988), to which we added H by geometry, and in which we moved one misplaced Sb site", "before_relaxation": {"space_group": "P3", "cell": {"a": 17.07, "c": 7.515}, "sites": [["N", "3d", 0.0291, 0.2685, 0], ["N", "3d", 0.0606, 0.4868, 0.6887], ["N", "3d", 0.131, 0.7407, 0.4645], ["N", "3d", 0.2683, 0.2304, 0.7914], ["N", "3d", 0.3896, 0.12, 0.3543], ["N", "3d", 0.4556, 0.3905, 0.1487], ["H", "3d", 0.0015, 0.5717, 0.1552], ["H", "3d", 0.0134, 0.2389, 0.1181], ["H", "3d", 0.0231, 0.7862, 0.7935], ["H", "3d", 0.0321, 0.2271, 0.9116], ["H", "3d", 0.0649, 0.4764, 0.5604], ["H", "3d", 0.0701, 0.6901, 0.4951], ["H", "3d", 0.0831, 0.5519, 0.7094], ["H", "3d", 0.0885, 0.3248, 0.0068], ["H", "3d", 0.0976, 0.4678, 0.7576], ["H", "3d", 0.1286, 0.7973, 0.4541], ["H", "3d", 0.1507, 0.7278, 0.3498], ["H", "3d", 0.1744, 0.7477, 0.559], ["H", "3d", 0.2539, 0.1733, 0.7308], ["H", "3d", 0.288, 0.2295, 0.9149], ["H", "3d", 0.3011, 0.0178, 0.9634], ["H", "3d", 0.3174, 0.2821, 0.7264], ["H", "3d", 0.3272, 0.1076, 0.3327], ["H", "3d", 0.391, 0.0629, 0.3463], ["H", "3d", 0.4074, 0.3271, 0.1287], ["H", "3d", 0.4094, 0.1465, 0.4744], ["H", "3d", 0.4307, 0.1632, 0.2639], ["H", "3d", 0.4545, 0.0033, 0.7273], ["H", "3d", 0.4872, 0.3947, 0.2617], ["H", "3d", 0.4993, 0.4105, 0.0491], ["Sb", "1a", 0, 0, 0.0077], ["Sb", "1b", "1/3", "2/3", 0.4666], ["Sb", "1c", "2/3", "1/3", 0.3711], ["Sb", "3d", 0.0239, 0.1556, 0.514], ["Sb", "3d", 0.2175, 0.7233, 0.9621], ["Sb", "3d", 0.5045, 0.199, 0.8701], ["S", "3d", 0.1272, 0.5138, 0.2346], ["S", "3d", 0.1971, 0.1687, 0.2434], ["S", "3d", 0.4978, 0.3628, 0.6027], ["O", "3d", 0.0105, 0.8224, 0.4264], ["O", "3d", 0.0339, 0.8732, 0.1232], ["O", "3d", 0.0396, 0.4502, 0.3115], ["O", "3d", 0.1317, 0.4834, 0.0532], ["O", "3d", 0.1349, 0.6034, 0.2238], ["O", "3d", 0.1972, 0.0808, 0.2483], ["O", "3d", 0.2011, 0.5183, 0.3431], ["O", "3d", 0.2824, 0.2392, 0.1832], ["O", "3d", 0.4187, 0.3699, 0.5562], ["O", "3d", 0.4739, 0.2661, 0.6073], ["O", "3d", 0.5281, 0.4014, 0.783], ["O", "3d", 0.5714, 0.4124, 0.4723], ["F", "3d", 0.063, 0.2652, 0.3803], ["F", "3d", 0.0971, 0.6531, 0.8515], ["F", "3d", 0.1016, 0.0297, 0.8492], ["F", "3d", 0.1081, 0.2343, 0.6973], ["F", "3d", 0.163, 0.7776, 0.0988], ["F", "3d", 0.189, 0.4282, 0.776], ["F", "3d", 0.2374, 0.6546, 0.6256], ["F", "3d", 0.2452, 0.0628, 0.6238], ["F", "3d", 0.4, 0.2003, 0.9679], ["F", "3d", 0.4201, 0.0981, 0.7242], ["F", "3d", 0.4756, 0.1054, 0.0465], ["F", "3d", 0.5625, 0.282, 0.2136]]}}, "values": {"volume_Å3_per_atom": 11.93, "density_g_per_cm3": 2.54, "formation_energy_eV_per_atom": -1.161, "band_gap_eV": 4.2, "least_direct_gap_eV": 4.2, "magnetic_order": "none"}, "notes_on_the_results": {"notes": ["Relaxed (NH₄)₆Sb₄(SO₄)₃F₁₂: space group P3, 183 atoms in the primitive cell, 11.93 Å³ per atom, 2.54 g/cm³", "Neighbours: N1, N2, N3, N4, N5 and N6 have 4 H at 1.03 to 1.05 Å. H1, H5, H8, H10, H14, H16, H18, H19 and H23 have 1 N at 1.04 to 1.05 Å, and face 1 O at 1.78 to 1.94 Å (N–H···O 161 to 177°). H2, H3, H11, H15 and H21 have 1 N at 1.03 Å, and face 1 F at 2.03 to 2.16 Å (N–H···F 146 to 172°). H4, H7, H9, H12, H13 and H20 have 1 N at 1.03 to 1.04 Å, and face 1 F at 1.90 to 1.96 Å (N–H···F 152 to 176°). H6 and H17 have 1 N at 1.03 to 1.04 Å, and face 1 O at 2.04 to 2.06 Å (N–H···O 148 to 168°). H22 has 1 N at 1.03 Å, and faces 1 F at 1.75 Å (N–H···F 156°). H24 has 1 N at 1.03 Å, and faces 1 F at 2.28 Å (N–H···F 111°). Sb1 and Sb2 have 3 F at 2.03 to 2.04 Å and 3 O at 2.62 to 2.64 Å [SbF₃ trigonal pyramid]. Sb3 has 3 F at 2.01 Å and 3 O at 2.83 Å [SbF₃ trigonal pyramid]. Sb4 and Sb5 have 4 F (3 at 1.97 to 2.05 and 1 at 2.73 to 2.82 Å) and 2 O at 2.56 to 2.76 Å. Sb6 has 3 F (1 at 2.00, 1 at 2.01 and 1 at 2.03 Å) and 2 O at 2.49 and 2.57 Å. S1, S2 and S3 have 4 O at 1.49 to 1.52 Å. O1, O2, O4, O5, O6, O7, O10 and O11 have 1 S at 1.50 to 1.52 Å and 1 Sb at 2.49 to 2.76 Å (S–O–Sb 114 to 143°). O3, O8 and O9 have 1 S at 1.49 to 1.50 Å. O12 has 1 S at 1.51 Å and 1 Sb at 2.83 Å (S–O–Sb 119°). F1, F5, F9, F11 and F12 have 1 Sb at 1.97 to 2.03 Å. F2, F4, F8 and F10 have 1 H at 1.75 to 1.96 Å on another atom and 1 Sb at 2.00 to 2.05 Å. F3 and F7 have 2 Sb (1 at 2.03 to 2.04 and 1 at 2.73 to 2.82 Å) (142° apart). F6 has 2 H at 1.92 and 1.94 Å on other atoms and 1 Sb at 2.05 Å.", "The strongest bonds, judged by their lengths, form separate Sb₃S₃O₁₂F₉, SbSO₄F₃, NH₄ and SbF₃ groups, and the shortest contact between those is H–F at 1.75 Å. Between atoms other than H it is Sb–O at 2.62 Å.", "DFT ends in this structure from the starting structure. From a learned potential's guess it ends instead in another form, with space group P3 and 12.84 Å³ per atom, which is 6 meV per atom lower.", "Written out, that form is {\"group\": \"P3\", \"cell\": {\"a\": 18.675, \"c\": 7.78}, \"sites\": [[\"N\", \"3d\", 0.019, 0.2499, 0], [\"N\", \"3d\", 0.0641, 0.5539, 0.7526], [\"N\", \"3d\", 0.2152, 0.8028, 0.5049], [\"N\", \"3d\", 0.2568, 0.2174, 0.7732], [\"N\", \"3d\", 0.396, 0.1107, 0.4133], [\"N\", \"3d\", 0.4188, 0.3524, 0.2437], [\"H\", \"3d\", -0.0169, 0.5796, 0.3022], [\"H\", \"3d\", -0.0116, 0.1966, 0.0742], [\"H\", \"3d\", 0.0177, 0.7891, 0.7318], [\"H\", \"3d\", 0.0385, 0.2375, 0.8854], [\"H\", \"3d\", 0.1776, 0.4554, 0.5001], [\"H\", \"3d\", 0.0544, 0.5501, 0.6204], [\"H\", \"3d\", 0.1007, 0.6149, 0.7886], [\"H\", \"3d\", 0.0703, 0.294, 0.0661], [\"H\", \"3d\", 0.0926, 0.5206, 0.7856], [\"H\", \"3d\", 0.2047, 0.8481, 0.4561], [\"H\", \"3d\", 0.1872, 0.7501, 0.4282], [\"H\", \"3d\", 0.1951, 0.7889, 0.6299], [\"H\", \"3d\", 0.2454, 0.1615, 0.7235], [\"H\", \"3d\", 0.2563, 0.2153, 0.9076], [\"H\", \"3d\", 0.2933, 0.0202, 0.9794], [\"H\", \"3d\", 0.3149, 0.2631, 0.7305], [\"H\", \"3d\", 0.336, 0.0901, 0.4533], [\"H\", \"3d\", 0.3979, 0.0949, 0.2868], [\"H\", \"3d\", 0.3588, 0.3063, 0.2159], [\"H\", \"3d\", 0.4216, 0.0866, 0.4965], [\"H\", \"3d\", 0.4302, 0.1753, 0.4268], [\"H\", \"3d\", 0.5205, -0.0083, 0.8168], [\"H\", \"3d\", 0.4463, 0.3288, 0.325], [\"H\", \"3d\", 0.4536, 0.3749, 0.1331], [\"Sb\", \"1a\", 0, 0, -0.0409], [\"Sb\", \"1b\", \"1/3\", \"2/3\", 0.5451], [\"Sb\", \"1c\", \"2/3\", \"1/3\", 0.3806], [\"Sb\", \"3d\", 0.0238, 0.1564, 0.5019], [\"Sb\", \"3d\", 0.2622, 0.769, 1.0016], [\"Sb\", \"3d\", 0.5157, 0.1585, 0.9033], [\"S\", \"3d\", 0.1393, 0.5788, 0.3048], [\"S\", \"3d\", 0.1802, 0.1512, 0.2215], [\"S\", \"3d\", 0.4797, 0.3017, 0.656], [\"O\", \"3d\", 0.0096, 0.8327, 0.3971], [\"O\", \"3d\", 0.0265, 0.8905, 0.1059], [\"O\", \"3d\", 0.0545, 0.5485, 0.3766], [\"O\", \"3d\", 0.1357, 0.539, 0.1346], [\"O\", \"3d\", 0.1821, 0.6715, 0.2804], [\"O\", \"3d\", 0.1839, 0.0717, 0.2399], [\"O\", \"3d\", 0.1875, 0.5583, 0.4326], [\"O\", \"3d\", 0.2598, 0.2163, 0.1434], [\"O\", \"3d\", 0.4235, 0.3365, 0.664], [\"O\", \"3d\", 0.4425, 0.2221, 0.7572], [\"O\", \"3d\", 0.5651, 0.3609, 0.7233], [\"O\", \"3d\", 0.4902, 0.2827, 0.47], [\"F\", \"3d\", 0.0598, 0.2619, 0.3755], [\"F\", \"3d\", 0.1543, 0.7292, 0.8663], [\"F\", \"3d\", 0.0966, 0.0269, 0.7959], [\"F\", \"3d\", 0.102, 0.2323, 0.6891], [\"F\", \"3d\", 0.2288, 0.8379, 0.1356], [\"F\", \"3d\", 0.1381, 0.453, 0.8312], [\"F\", \"3d\", 0.2635, 0.6912, 0.7094], [\"F\", \"3d\", 0.2423, 0.0646, 0.6042], [\"F\", \"3d\", 0.4072, 0.094, 1.0443], [\"F\", \"3d\", 0.4587, 0.0774, 0.7143], [\"F\", \"3d\", 0.5467, 0.0733, -0.0126], [\"F\", \"3d\", 0.5951, 0.237, 0.2321]]}", "Neighbours in that form: N1, N2, N3, N4, N5 and N6 have 4 H at 1.03 to 1.05 Å. H1, H2, H5, H6, H11, H14, H16, H19, H21 and H23 have 1 N at 1.04 to 1.05 Å, and face 1 O at 1.77 to 1.91 Å (N–H···O 154 to 177°). H3, H12 and H13 have 1 N at 1.03 Å, and face 1 F at 2.01 to 2.10 Å (N–H···F 163 to 170°). H4, H7, H8, H9, H10, H15, H17, H18, H20, H22 and H24 have 1 N at 1.03 Å, and face 1 F at 1.81 to 1.97 Å (N–H···F 152 to 175°). Sb1 and Sb2 have 3 F at 2.04 to 2.05 Å and 3 O at 2.60 Å [SbF₃ trigonal pyramid]. Sb3 has 3 F at 1.99 Å [SbF₃ trigonal pyramid]. Sb4 and Sb5 have 4 F (3 at 1.98 to 2.05 and 1 at 2.69 to 2.70 Å) and 2 O at 2.55 to 2.75 Å. Sb6 has 3 F (1 at 1.99, 1 at 2.05 and 1 at 2.08 Å) and 2 O at 2.46 and 2.49 Å. S1, S2 and S3 have 4 O at 1.49 to 1.53 Å. O1, O2, O4, O5, O6, O7, O10 and O11 have 1 S at 1.50 to 1.53 Å and 1 Sb at 2.46 to 2.75 Å (S–O–Sb 123 to 143°). O3, O8, O9 and O12 have 1 S at 1.49 to 1.53 Å. F1, F2, F4, F5, F6, F10 and F11 have 1 H at 1.81 to 1.97 Å on another atom and 1 Sb at 1.98 to 2.05 Å. F3 and F7 have 2 Sb (1 at 2.04 to 2.05 and 1 at 2.69 to 2.70 Å) (142 to 146° apart). F8 and F9 have 2 H at 1.90 to 2.01 Å on other atoms and 1 Sb at 2.04 to 2.08 Å. F12 has 1 Sb at 1.99 Å.", "In that form the strongest bonds, judged by their lengths, form separate groups or atoms of several kinds, and the shortest contact between those is H–O at 1.77 Å. Between atoms other than H it is Sb–O at 2.60 Å.", "What follows is of the first structure, and not of that form.", "Formation energy: −1.161 eV per atom, from N₂ molecules, H₂ molecules, rhombohedral Sb (space group R-3m), orthorhombic S₈ (space group Fddd), O₂ molecules and F₂ molecules.", "Magnetism: no moments survive from a start with parallel spins.", "Band gap (BLYP): 4.20 eV, direct, at Γ. The valence bands are as high at M, to within 0.01 eV."]}, "run_times": {"this_calculation": ["The learned potential PET-MAD, first guess at the structure, which DFT may not use (183 atoms): 2.9 min on 4 vCPUs (Intel Xeon).", "BLYP single point, 2 runs (183 atoms, 9 k-points, spin-polarised): 80 to 83 s each on 16 vCPUs.", "BLYP relaxation, 6 runs (183 atoms): from 32 s (9 k-points, 2 steps) to 7.3 min (9 k-points, 28 steps) on 16 vCPUs, summing to 15 min.", "BLYP single point with band energies, 2 runs (183 atoms, 9 k-points, bands at 26 k-points): 2.4 to 5.0 min each on 16 vCPUs.", "Together these used 7.0 vCPU-hours."]}}